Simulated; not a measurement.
{"formula": "Na3GdMn3O3(AsO4)3", "space_group": "P6_3/m", "property": "band gap", "method": {"name": "HSE06, without phonons or spin–orbit coupling", "program": "dft", "known_error": "In our tests on 44 magnetic insulators of 3d metals, HSE06 missed the measured gap, mostly an edge of absorption, by 0.7 eV on average, and was usually too wide."}, "notes": ["The least direct gap is taken within one spin.", "Excitations within a partly filled d shell can absorb light far below this gap.", "HSE06 with spin–orbit coupling isn't set up here for magnets.", "The remaining notes are on the crystal's structure and ground state.", "r²SCAN+U can choose the wrong magnetic order, or give one to a crystal that really has none."], "structure": {"cell": {"a": 11.101, "c": 5.994}, "sites": [["Na", "6h", 0.1031, 0.2635, 0.25], ["Gd", "2c", "1/3", "2/3", 0.25], ["Mn", "6g", 0.5, 0, 0], ["As", "6h", 0.3999, 0.2134, 0.25], ["O", "6h", 0.0876, 0.614, 0.25], ["O", "6h", 0.23, 0.1536, 0.25], ["O", "6h", 0.416, 0.0698, 0.25], ["O", "12i", 0.1764, 0.4847, 0.5196]], "relaxed_in": "r²SCAN+U (U = 1.7 eV on Mn)", "starting_structure": "a measured one from the Crystallography Open Database"}, "values": {"band_gap_eV": 3.04, "gap_type": "indirect", "valence_top_at": "K", "conduction_bottom_at": "H", "least_direct_gap_eV": 3.14, "least_direct_gap_at": "H", "band_gap_with_spin_orbit_eV": null, "sizes_of_the_largest_moments_within_atomic_spheres_μB": {"Gd": 6.94, "Mn": 3.33}}, "ground_state": {"method": "r²SCAN+U", "program": "dft", "energy_above_hull_meV_per_atom": 0, "band_gap_eV": 1.54, "magnetic_order": "ferromagnetic"}, "notes_on_the_results": {"notes": ["Both edges belong to the majority spin."]}, "run_times": {"this_property": ["HSE06 single point with band energies (50 atoms, 16 k-points, bands at 3 k-points, spin-polarised): 95 s on 32 vCPUs (AMD EPYC)."]}}